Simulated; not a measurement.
{"formula": "Zn3BeO4", "space_group": "Pmn2_1", "property": "point defect", "of": {"defect": "Li on Zn's site", "site": ["Zn", "2a", 0, 0.1536, 0]}, "method": {"name": "r²SCAN supercell at one k-point, searched from several starting structures in PBEsol, corrected for its size, and set against HSE06's band edges", "program": "VASP 6.6.1, with our DFT code for the band edges and the permittivity, and pydefect 0.10.1 for the correction", "known_error": "Twenty-four acceptors' levels were 0.26 eV from measured ones on average, and mostly too deep, and localised holes were up to 0.8 eV too deep; formation energies were 0.5 eV off for Schottky and Frenkel pairs, nearly all in halides, and a like calculation of neutral oxygen vacancies was 0.8 eV off."}, "notes": ["The remaining notes are on the crystal's structure and ground state.", "The gap of an oxide of Zn, Cd, In or tetravalent Sn in r²SCAN is often half the real one."], "caution": "Some of these results are doubtful; see the notes after them.", "structure": {"cell": {"a": 6.163, "b": 5.35, "c": 5.011}, "sites": [["Zn", "2a", 0, 0.1536, 0], ["Zn", "4b", 0.2476, 0.3283, 0.4979], ["Be", "2a", 0, 0.8273, 0.4966], ["O", "2a", 0, 0.1199, 0.6066], ["O", "2a", 0, 0.8229, 0.1689], ["O", "4b", 0.2231, 0.6817, 0.6047]], "relaxed_in": "r²SCAN", "starting_structure": "a calculated one from the Alexandria database"}, "values": {"host_band_gap_eV": 3.48, "stable_charges": [0, -1], "further_charges_may_be_stable": true, "transition_levels": [{"charges": "0/-1", "above_valence_band_eV": 0.67, "below_conduction_band_eV": 2.82, "kind": "hole localised at the defect"}], "formation_energy_with_fermi_level_at_valence_band_top_eV": {"+1": 2.1, "0": 1.45, "-1": 2.12}, "formation_energy_with_fermi_level_in_mid_gap_eV": 0.38, "growth_for_these_energies": {"favours_the_defect": "most", "chemical_potentials_from_elements_at_0_K_eV": {"Li": -2.47, "Zn": -2.17}, "in_equilibrium_with": ["the phases into which the crystal would decompose, in its place", "O₂ gas at 1000 K and 1 bar", "solid ZnO from the Materials Project", "solid Li₁₀Zn₄O₉ from the Materials Project"]}, "unpaired_electrons": {"0": 1, "-1": 0}, "capture_of_a_carrier": {"charge_before": 0, "captures": "electron", "zero_phonon_line_eV": 2.82, "relaxation_energy_eV": 0.8, "mean_phonon_energy_meV": 64, "huang_rhys_factor": 12.6, "classical_barrier_to_nonradiative_capture_eV": 1.27, "emission_peak_if_radiative_eV": 2.01, "emission_width_at_300_K_eV": 0.58}}, "ground_state": {"method": "r²SCAN", "program": "our DFT code", "energy_above_hull_meV_per_atom": 23, "magnetic_order": "none"}, "notes_on_the_results": {"notes": ["Charges from +1 to −1 were calculated, in a supercell of 64 atoms whose images lie 9.6 Å apart. There, at one mean-value k-point, away from Γ, VASP relaxed ten defect structures with PBEsol, and then, with r²SCAN, the best at each charge that the defect held. A relaxation stops, often at its first step in the second functional, once it is predicted to gain under 4 meV more in the first or 8 meV in the second, and that gain is counted. One that runs out of steps may have up to 50 meV left. The size correction (after Kumagai and Oba) uses a static permittivity of 8.3 to 9.0 by axis. Of two sites it is on the one that is lowest at a charge of −1, by 0.05 eV in PBEsol. Its other charges were started only there, and on another site its levels may differ.", "Aligned by the mean electrostatic potential, HSE06's valence-band top lies 0.93 eV below r²SCAN's, and its conduction-band bottom 0.34 eV above r²SCAN's, whose gap is 2.22 eV with the supercell's settings. Unless it is said below, a deep level stays put while those edges move, so its depth changes by that edge's shift.", "At the level (0/−1) the hole is localised on a single O (one with 1 Be, 1 Li and 2 Zn neighbours). Its energy is taken from the orbital that it empties, in the distorted cell with that orbital filled, since r²SCAN would spread it out, and moves with the valence-band top from r²SCAN to HSE06. It isn't known whether the defect can turn positive, since no starting structure put a second hole into the first one's distortion.", "At a charge of −1, it has 4 O at 1.94 to 2.02 Å, where Zn had 4 O at 1.96 to 1.99 Å. At a charge of 0 the defect has the localised hole. 55% of its orbital is on one O, with 8% on another O and 13% in all on two Zn nearby. The first O's bond to Be, of 1.63 Å, lengthens by 0.07 Å, its 2 bonds to Zn, of 1.94 Å, lengthen by 0.02 Å, and its bond to Li, of 2.01 Å, lengthens by 0.47 Å. The O moves 0.25 Å relative to those neighbours.", "At a charge of +1 it or the atoms near it can rearrange, but the best such structure that was found misses being stable by 0.65 eV where it comes nearest: it has 5 O at 1.98 to 2.41 Å, where Zn had 4 O at 1.96 to 1.99 Å, and one O atom has moved 0.9 Å towards the defect's site.", "These energies put the crystal 23 meV per atom above its competing phases of other formulas, which is within the functional's error, so it is taken as level with them, which narrows the chemical potentials' range or fixes them.", "At a charge of 0 the defect can capture an electron from the conduction-band bottom, which frees 2.82 eV. The atoms then move, by 1.6 amu^½ Å in mass-weighted distance, and give 0.80 eV to phonons, so the emission peaks at 2.01 eV. Of that relaxation, 0.31 eV is the correction for the cell's size, mostly for the ions' polarisation beyond it. The motion and its forces are only those within the cell. By the forces that set off that motion, the phonons' mean energy is 64 meV, and so the Huang–Rhys factor is 13. That makes the band 0.53 eV wide at half its height in the cold, and 0.58 eV at 300 K. The two states' parabolas cross 1.3 eV up, which is the classical barrier to capture without light. Any error in HSE06's gap passes into these energies. Stiff modes rule the phonons' mean energy, so the Huang–Rhys factor is a lower bound. In our tests in GaN, this method's emission peaks were 0.15 to 0.9 eV too low.", "O₂ is taken as no richer than at 1000 K and 1 bar, and all else is at 0 K. With the Fermi level less than 1.37 eV below the conduction-band bottom its energy is below zero, so it would form until it had pushed the Fermi level back.", "Only the nearest neighbours are listed, so longer bonds may be left out. HSE06 often makes so wide a gap too narrow, by a few tenths of an eV or, in the widest, by over 2 eV, so levels may lie further from one edge or both than is given, and one just inside the true gap may be missed. The edges' error also passes into the formation energies of charged states, and of those with a shallow or localised carrier.", "The remaining notes are on the crystal's structure and ground state.", "Learned potentials relaxed some other structures of this formula and put them higher, and DFT didn't calculate them, so one may still be lower."]}, "run_times": {"this_property": ["Our DFT code, r²SCAN single point (16 atoms, 72 k-points): 12 s on 4 vCPUs (AMD EPYC).", "Our DFT code, HSE06 single point (16 atoms, 64 k-points): 37 s on 16 vCPUs (AMD EPYC).", "Our DFT code, r²SCAN single point with band energies (16 atoms, 108 k-points, bands at 4 k-points): 17 s on 4 vCPUs (AMD EPYC).", "Our DFT code, r²SCAN DFPT Γ-point phonons, permittivity and Born charges with their ground state (16 atoms, 96 k-points, further k-points of its own for the field's response): 62 s on 16 vCPUs (AMD EPYC).", "pydefect, finite-size charge corrections, 14 runs: 2 to 3 s each on 4 vCPUs (AMD EPYC), summing to 39 s.", "Its runs, timed or not, include those on the perfect crystal, and any on an element, but not those behind its hull of competing phases."]}}